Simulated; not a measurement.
{"formula": "SrAg(SeO3)2", "space_group": "C2/c", "property": "phonon spectrum", "method": {"name": "harmonic phonons by finite displacements in r²SCAN", "program": "The DFT code for the forces and phonopy 4.13 for the interpolation, with our own scripts for the force constants and sums", "known_error": "In our tests of r²SCAN on magnetic insulators, mostly with a U, the highest optical frequency at Γ, without any longitudinal shift, was typically 1% from the measured one and at worst 35% (17 crystals), and the entropy, which lacks the spins' part, up to 22% too low (4)."}, "notes": ["The force constants are from frozen waves at 8 distinct wavevectors, on a superlattice that is at least 9 Å across.", "Its magnetic state has less symmetry than its space group, as has any distortion that comes with it, which can split modes, and where it makes two kinds of one named point, the softer is listed.", "The LO–TO splitting is from Born charges and ε∞ found by perturbation theory with PBEsol+U, on the crystal as relaxed in PBEsol+U, with a U of 5 eV on Ag, so the longitudinal modes and the highest frequency are less sure than the rest.", "The sums over the modes are given whether or not the crystal survives to each temperature, and leave out anharmonicity, thermal expansion and the spins' part.", "An instability between the calculated wavevectors could be missed, as could a weak one to a uniform strain.", "The Debye temperature is that of a Debye spectrum with the same mean frequency, and can lie far from the usual one, which rests on the sound waves.", "A negative frequency is an imaginary one.", "Wavevectors q are in the reciprocal axes of the conventional cell.", "The remaining notes are on the crystal's structure and ground state.", "r²SCAN can choose the wrong magnetic order, or give one to a crystal that really has none."], "caution": "Some of these results are doubtful; see the notes after them.", "structure": {"cell": {"a": 7.961, "b": 5.351, "c": 15.417, "beta": 90.88}, "sites": [["Ag", "4a", 0, 0, 0], ["Sr", "4e", 0, 0.0598, 0.25], ["Se", "8f", 0.1372, 0.4977, 0.1019], ["O", "8f", 0.0367, 0.2206, 0.614], ["O", "8f", 0.0336, 0.299, 0.4087], ["O", "8f", 0.1964, 0.4362, 0.204]], "relaxed_in": "r²SCAN", "starting_structure": "a calculated one from the Open Quantum Materials Database"}, "values": {"has_imaginary_modes": false, "highest_frequency_cm-1": 857, "optical_frequencies_at_gamma_cm-1": [34, 48, 56, 59, 73, 80, 84, 85, 94, 107, 108, 109, 112, 116, 124, 130, 133, 158, 158, 160, 168, 172, 182, 189, 196, 213, 232, 246, 251, 258, 262, 268, 287, 354, 356, 363, 368, 407, 410, 451, 452, 488, 489, 497, 513, 635, 638, 640, 640, 713, 736, 737, 737, 827, 851, 853, 857], "frequencies_at_zone_boundary_cm-1": {"q = (0, 0, 1/2)": [19, 19, 30, 30, 46, 46, 61, 61, 83, 83, 89, 89, 109, 109, 112, 113, 122, 122, 130, 130, 159, 159, 170, 170, 185, 185, 192, 192, 221, 221, 253, 253, 257, 257, 283, 284, 355, 355, 366, 366, 409, 409, 452, 452, 488, 488, 512, 512, 639, 639, 640, 640, 736, 736, 737, 737, 852, 852, 856, 856], "q = (1, 0, 0)": [38, 42, 55, 65, 68, 75, 81, 92, 101, 107, 109, 109, 113, 113, 124, 126, 130, 137, 138, 140, 141, 147, 152, 153, 157, 163, 188, 193, 202, 219, 234, 241, 250, 253, 261, 266, 356, 363, 367, 382, 411, 417, 456, 456, 481, 496, 506, 519, 648, 649, 650, 650, 735, 746, 757, 760, 828, 828, 837, 839], "q = (1, 0, 1/2)": [42, 42, 59, 59, 71, 71, 88, 88, 103, 103, 106, 106, 118, 118, 128, 128, 130, 130, 139, 139, 141, 141, 154, 154, 161, 161, 190, 190, 209, 209, 240, 241, 249, 249, 265, 265, 358, 358, 376, 376, 414, 414, 456, 456, 487, 487, 515, 515, 648, 648, 650, 650, 740, 740, 759, 759, 828, 828, 838, 838], "q = (1/2, 1/2, 0)": [44, 51, 58, 64, 72, 79, 82, 86, 90, 90, 95, 103, 107, 108, 110, 128, 135, 143, 144, 145, 146, 150, 165, 177, 179, 188, 188, 198, 210, 214, 238, 240, 240, 243, 258, 263, 350, 353, 368, 373, 429, 443, 454, 463, 467, 471, 497, 503, 644, 663, 673, 710, 720, 725, 739, 751, 830, 834, 836, 840], "q = (1/2, 1/2, 1/2)": [48, 48, 57, 64, 75, 78, 79, 85, 89, 92, 96, 101, 105, 105, 119, 127, 136, 139, 144, 145, 147, 147, 170, 172, 179, 188, 189, 198, 211, 214, 237, 238, 240, 244, 259, 262, 351, 353, 369, 372, 431, 439, 457, 466, 466, 468, 499, 501, 644, 663, 673, 709, 720, 725, 741, 750, 830, 833, 836, 839]}, "dispersion_cm-1": {"(ζ, 0, 0)": {"ζ = 0": [0, 0, 0, 34, 48, 56, 59, 73, 80, 84, 85, 94, 107, 108, 109, 112, 121, 124, 130, 143, 158, 159, 160, 172, 172, 182, 189, 200, 213, 232, 246, 251, 258, 262, 282, 287, 354, 356, 365, 368, 407, 410, 451, 456, 488, 489, 505, 513, 638, 640, 640, 642, 736, 737, 737, 756, 828, 851, 853, 857], "ζ = 1/2*": [-16, 36, 43, 44, 53, 67, 71, 87, 93, 93, 95, 99, 109, 114, 116, 121, 126, 129, 137, 146, 146, 154, 156, 162, 164, 171, 190, 194, 212, 215, 242, 243, 252, 258, 275, 276, 355, 360, 367, 375, 410, 411, 454, 457, 484, 492, 506, 521, 640, 644, 646, 648, 726, 742, 756, 756, 828, 836, 845, 848], "ζ = 1": [38, 42, 55, 65, 68, 75, 81, 92, 101, 107, 109, 109, 113, 113, 124, 126, 130, 137, 138, 140, 141, 147, 152, 153, 157, 163, 188, 193, 202, 219, 234, 241, 250, 253, 261, 266, 356, 363, 367, 382, 411, 417, 456, 456, 481, 496, 506, 519, 648, 649, 650, 650, 735, 746, 757, 760, 828, 828, 837, 839]}, "(0, ζ, 0)": {"ζ = 0": [0, 0, 0, 34, 48, 56, 59, 73, 80, 84, 85, 97, 107, 108, 110, 112, 116, 126, 130, 133, 158, 158, 160, 168, 173, 182, 189, 196, 213, 232, 251, 258, 262, 266, 268, 287, 354, 356, 363, 376, 407, 410, 451, 452, 488, 489, 497, 513, 635, 640, 640, 713, 715, 736, 737, 751, 827, 851, 853, 857], "ζ = 1/2*": [40, 56, 59, 60, 75, 80, 84, 91, 91, 94, 97, 99, 102, 109, 110, 132, 133, 134, 143, 144, 146, 150, 164, 175, 183, 184, 194, 194, 210, 212, 231, 235, 249, 249, 260, 260, 349, 354, 367, 374, 430, 443, 456, 462, 467, 471, 498, 504, 653, 656, 692, 692, 725, 731, 733, 745, 828, 835, 835, 840], "ζ = 1": [38, 42, 55, 65, 68, 75, 81, 92, 101, 107, 109, 109, 113, 113, 124, 126, 130, 137, 138, 140, 141, 147, 152, 153, 157, 163, 188, 193, 202, 219, 234, 241, 250, 253, 261, 266, 356, 363, 367, 382, 411, 417, 456, 456, 481, 496, 506, 519, 648, 649, 650, 650, 735, 746, 757, 760, 828, 828, 837, 839]}, "(0, 0, ζ)": {"ζ = 0": [0, 0, 0, 34, 48, 56, 59, 73, 80, 85, 85, 94, 107, 108, 109, 112, 117, 124, 130, 134, 158, 160, 167, 172, 182, 187, 189, 196, 213, 232, 246, 251, 258, 262, 278, 287, 354, 356, 365, 368, 407, 410, 451, 452, 488, 489, 509, 513, 638, 639, 640, 640, 733, 736, 737, 737, 851, 852, 853, 857], "ζ = 1/4*": [9, 15, 23, 28, 45, 53, 65, 67, 75, 86, 88, 94, 106, 108, 111, 116, 116, 126, 128, 133, 158, 160, 168, 172, 183, 186, 190, 195, 215, 228, 249, 253, 256, 261, 280, 286, 354, 356, 366, 367, 408, 410, 451, 452, 488, 489, 510, 513, 639, 639, 640, 640, 734, 736, 737, 737, 852, 852, 854, 857], "ζ = 1/2": [19, 19, 30, 30, 46, 46, 61, 61, 83, 83, 89, 89, 109, 109, 112, 113, 122, 122, 130, 130, 159, 159, 170, 170, 185, 185, 192, 192, 221, 221, 253, 253, 257, 257, 283, 284, 355, 355, 366, 366, 409, 409, 452, 452, 488, 488, 512, 512, 639, 639, 640, 640, 736, 736, 737, 737, 852, 852, 856, 856]}}, "density_of_states": {"bin_width_cm-1": 50, "percent_of_modes": [4, 14, 17, 12, 8, 5, 0, 7, 5, 6, 2, 0, 2, 4, 6, 1, 6, 0]}, "mean_frequency_cm-1": 322, "mean_frequency_by_element_cm-1": {"Ag": 141, "Sr": 122, "Se": 246, "O": 410}, "debye_temperature_of_the_mean_frequency_K": 617, "widest_gap_cm-1": 109, "branch_groups": [{"branches": 36, "range_cm-1": [0, 288], "kinetic_energy_percent": {"O": 43, "Se": 25, "Sr": 17, "Ag": 16}}, {"branches": 4, "range_cm-1": [349, 382], "kinetic_energy_percent": {"O": 90}}, {"branches": 8, "range_cm-1": [407, 526], "kinetic_energy_percent": {"O": 86, "Se": 10}}, {"branches": 8, "range_cm-1": [635, 765], "kinetic_energy_percent": {"O": 84, "Se": 16}}, {"branches": 4, "range_cm-1": [826, 857], "kinetic_energy_percent": {"O": 86, "Se": 14}}], "zero_point_energy_meV_per_atom": 59.8, "vibrational_free_energy_meV_per_atom": {"50 K": 59, "100 K": 56, "200 K": 42, "298 K": 19, "600 K": -87, "1000 K": -283}, "vibrational_entropy_J_per_K_mol_atoms": {"50 K": 3.2, "100 K": 8.9, "200 K": 18.4, "298 K": 25.6, "600 K": 40.8, "1000 K": 53.0}, "isochoric_heat_capacity_J_per_K_mol_atoms": {"50 K": 5.5, "100 K": 10.9, "200 K": 16.6, "298 K": 19.7, "600 K": 23.2, "1000 K": 24.3}, "isochoric_specific_heat_at_298_K_J_per_g_K": 0.438, "mean_on_site_force_constant_N_per_m": {"Ag": 200, "Sr": 90, "Se": 547, "O": 215}, "rms_displacement_along_one_axis_at_298_K_Å": null, "rms_displacement_along_one_axis_at_0_K_Å": null, "rms_displacement_by_axis_at_298_K_Å": null}, "ground_state": {"method": "r²SCAN", "program": "dft", "energy_above_hull_meV_per_atom": 58, "magnetic_order": "antiferromagnetic"}, "notes_on_the_results": {"notes": ["No mode is imaginary at the wavevectors that were calculated. Between them the interpolation dips to 24i cm⁻¹ in a few modes, which is probably its own error. Calculated directly at q = (1/2, 0, −1/4), where it gave 22i, the lowest mode is 26 cm⁻¹.", "The optical frequencies at Γ are without the shift of the longitudinal modes, which takes none above the highest.", "The zone's boundary is listed only where a wave doubles the cell. The softest mode there has 35% of its kinetic energy on Se, 23% on O, 22% on Sr and 20% on Ag, and moves the atoms mostly along a.", "The displacements are unsettled and may be far off, and the sums at 50 to 200 K are less sure than the rest, since they rest on the longest waves, which the interpolation makes too soft.", "The forces are those of its calculated antiferromagnetic order at 0 K.", "The dispersion's lines are in the reciprocal axes of the conventional cell, and run from Γ up to the wave that doubles the primitive cell. A point with * is interpolated, which is least sure for the lowest branches, and can make a real mode imaginary. At ζ = 0 the longitudinal modes have their shift for that direction. On a superlattice under 10 Å across, a low mode with * can be off by half or more, as one was in our test of HfVGe. The moments make some equivalent directions unlike. Each line is only one of those, and its indices don't say which. Here the interpolation may well make the lowest modes too soft.", "The remaining notes are on the crystal's structure and ground state.", "Without a U, the gap in r²SCAN of a compound with moments on an open d shell can be several times too narrow."]}, "run_times": {"this_property": ["r²SCAN single point, 287 runs (spin-polarised): from 60 s to 3.5 min (both of those: 40 atoms, 96 k-points) on 16 vCPUs (AMD EPYC), summing to 11 h.", "r²SCAN single point, 31 runs (160 atoms, 24 k-points, spin-polarised): 2.5 to 4.8 min each on 32 vCPUs (AMD EPYC), summing to 1.9 h.", "PBEsol+U single point, 3 runs (40 atoms, spin-polarised): from 15 s (16 k-points) to 29 s (64 k-points) on 16 vCPUs (AMD EPYC), summing to 62 s.", "PBEsol+U search for the lowest filling of the orbitals (40 atoms, 6 k-points, spin-polarised, light settings): 34 s on 4 vCPUs (AMD EPYC).", "PBEsol+U relaxation (40 atoms, 30 k-points, spin-polarised, 6 steps): 62 s on 16 vCPUs (AMD EPYC).", "PBEsol+U single point with band energies, 2 runs (40 atoms, 64 k-points, spin-polarised): 87 s (bands at 68 k-points) and 3.4 min (bands at 127 k-points) on 16 vCPUs (AMD EPYC).", "PBEsol+U DFPT permittivity and Born charges with their ground state (40 atoms, 36 k-points, further k-points of its own for the field's response, spin-polarised): 4.1 min on 16 vCPUs (AMD EPYC).", "phonopy, phonon spectrum and thermal properties from given force constants (20 atoms): 10 s on 4 vCPUs (AMD EPYC).", "phonopy, phonon density of states from given force constants (20 atoms): 7 s on 4 vCPUs (Intel Xeon).", "phonopy, phonon dispersion from given force constants (20 atoms): 1 s on 4 vCPUs (Intel Xeon).", "Together these used 242 vCPU-hours."]}}